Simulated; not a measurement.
{"formula": "Sr3TiMo2O9", "space_group": "C2", "property": "piezoelectric response", "method": {"name": "r²SCAN+U (U = 1.4 eV on Ti and 2.7 eV on Mo), from the Berry phases and stresses of strained cells, the Born charges and the vibrations at Γ, at 0 K, with those charges from Berry phases, and with the electronic permittivity in PBEsol+U (U = 4.38 eV on Mo), in its magnetic order", "program": "dft", "known_error": "In our tests of r²SCAN on three crystals like wurtzite, d₃₃ was 2 to 20% from the measured one, and a soft crystal's coefficients, or those whose electrons' and atoms' parts largely cancel, can be much further off; none of those tests was on a magnet."}, "notes": ["The coefficients are the independent ones of one domain, in Voigt's notation, with x along a and y in the plane of a and b. e is for a held strain, and d for a free crystal. Both change sign in the inverted crystal.", "The remaining notes are on the crystal's structure and ground state.", "The gap in r²SCAN+U may be too narrow, but a U on Mo or W can also open a gap in a crystal that is really a metal.", "r²SCAN+U can choose the wrong magnetic order, or give one to a crystal that really has none.", "With a U, an order of the d orbitals can distort a crystal far more than it really does."], "caution": "Some of these results are doubtful; see the notes after them.", "values": {"largest_longitudinal_e_C_per_m2": 0.73, "largest_longitudinal_d_pC_per_N": 2.6, "largest_shear_d_pC_per_N": 4.5, "size_of_hydrostatic_d_pC_per_N": 2.0, "largest_longitudinal_g_mV_m_per_N": 8.5, "largest_thickness_coupling_k2_percent": 0.5, "largest_shear_thickness_coupling_k2_percent": 0.7, "largest_clamped_film_e31f_C_per_m2": 0.26, "largest_harvesting_figure_GPa": 0.19, "e_C_per_m2": {"e14": -0.23, "e16": 0.37, "e21": 0.17, "e22": 0.69, "e23": 0.19, "e25": -0.07, "e34": 0.26, "e36": -0.16}, "d_pC_per_N": {"d14": -1.5, "d16": 3.7, "d21": -0.2, "d22": 2.6, "d23": -0.4, "d25": 0.0, "d34": 2.2, "d36": -1.3}, "elastic_constants_GPa": {"C11": 307, "C12": 112, "C13": 129, "C22": 294, "C23": 127, "C33": 289, "C44": 107, "C55": 113, "C66": 92.4, "C15": 28.4, "C25": -22.3, "C35": 4.4, "C46": -19.3}}, "structure": {"cell": {"a": 9.69, "b": 5.657, "c": 6.905, "beta": 90.84}, "sites": [["Sr", "2a", 0, 0, 0], ["Sr", "4c", 0.1676, 0.4997, 0.6628], ["Ti", "2b", 0, 0.0013, 0.5], ["Mo", "4c", 0.1659, 0.4995, 0.1687], ["O", "2a", 0, 0.5075, 0], ["O", "4c", 0.0793, 0.2364, 0.336], ["O", "4c", 0.0807, 0.746, 0.3377], ["O", "4c", 0.1675, 0.9919, 0.6615], ["O", "4c", 0.2479, 0.2588, 0.9975]], "relaxed_in": "r²SCAN+U (U = 1.4 eV on Ti and 2.7 eV on Mo)", "starting_structure": "a guess, made by putting other elements into another crystal's structure, and relaxing or resizing it with learned potentials"}, "ground_state": {"method": "r²SCAN+U", "program": "dft", "energy_above_hull_meV_per_atom": 9, "magnetic_order": "antiferromagnetic"}, "notes_on_the_results": {"notes": ["Perturbation theory here doesn't take r²SCAN with spin, so the electronic permittivity, on which k² and g rest in part, is PBEsol+U's. HSE06 gave no electronic permittivity. The response to a field didn't converge with the k-points of our usual mesh, and no finer one was run. So PBEsol stood in for HSE06, with a U of 4.38 eV on Mo. In our tests PBEsol+U's value was 8 to 34% above HSE06's in seven magnets, and 81% in one with a narrow gap, so it doesn't compare well with another crystal's in HSE06.", "The longitudinal e is largest in size along (x, y, z) = (−0.40, 0.86, 0.32), at +0.73 C/m². Of that, +0.01 comes from the electrons with the atoms held, and +0.72 from the atoms' shifts.", "A plate's most nearly longitudinal thickness vibration has a coupling k² of up to 0.5%, with the plate's normal along b. Along it, the static permittivity with the cell held is 34.9, and the stiffness against stretching is 294 GPa. A shear thickness vibration's k² is up to 0.7%, with the normal along (x, y, z) = (−0.79, 0.00, 0.62). Its motion is along (x, y, z) = (0.00, 1.00, 0.00), with an e of 0.52 C/m² in size and a stiffness at zero field of 117 GPa. The static permittivity along that normal is 39.2.", "In a film that its substrate holds in the plane, the transverse coefficient e₃₁,f, which is the charge on its faces for a stretch in the plane, is up to 0.26 C/m² in size, with the film's normal along (x, y, z) = (−0.80, 0.58, 0.17). With that normal, e₃₁,f is −0.26 C/m² for a stretch along (x, y, z) = (0.39, 0.71, −0.59), against −0.05 for one across that. Of the −0.26, −0.04 comes from the electrons with the atoms held, and −0.22 from the atoms' shifts, to which the vibration at 101 cm⁻¹ (60% O and 30% Sr, by kinetic energy) gives −0.28. The harvesting figure e₃₁,f²/ε is up to 0.19 GPa, with the normal along (x, y, z) = (−0.71, 0.65, 0.29), where the film's relative permittivity is 39.7.", "In size, the largest longitudinal d is 2.6 pC/N, along (x, y, z) = (−0.30, 0.94, 0.16). The largest voltage coefficient g of a plate with electrodes on its faces, which is d over the free crystal's permittivity, both along its normal, is 8.5 mV m/N, along b. The largest shear coefficient of any cut is 4.5 pC/N in size, with the field along (x, y, z) = (−0.86, 0.00, 0.51), and the shear in a plane that contains the field. The hydrostatic coefficient, which is the polarisation that an equal pressure on all sides gives, is 2.0 pC/N in size. For a field along the polar axis, in whichever sense gives the larger result, the least of the three principal strain coefficients is −0.4 pC/N. That is no further from zero than its error of 0.8 pC/N, so its sign isn't settled.", "For comparison, the crystal was relaxed again and calculated wholly in PBEsol, with a U of 4.38 eV on Mo. Its volume there is 1.4% smaller. Its gap on the k-mesh is then 0.98 eV. That gives a largest longitudinal e of 0.76 C/m² and d of 3.3 pC/N. That relaxation, and any run in PBEsol with phonons or Berry phases, count in this record's times, but not in its values.", "The remaining notes are on the crystal's structure and ground state.", "The crystal's relaxation began in space group P-3m1 with 15 atoms in the primitive cell, and didn't keep that symmetry."]}, "run_times": {"this_property": ["r²SCAN+U finite-difference Γ-point phonons with their ground state (30 atoms, 72 k-points, spin-polarised): 50 min on 16 vCPUs (AMD EPYC).", "r²SCAN+U single point with Berry-phase polarisation, 55 runs (30 atoms, spin-polarised): from 78 s (6×6×6 k-mesh) to 7.9 min (7×7×7 k-mesh) on 16 vCPUs, summing to 3.7 h.", "HSE06 single point (30 atoms, 24 k-points, spin-polarised): 38 min on 16 vCPUs (Intel Xeon).", "HSE06 DFPT permittivity and Born charges with their ground state (30 atoms, 24 k-points, spin-polarised): 1.9 h on 32 vCPUs (AMD EPYC).", "PBEsol+U single point, 2 runs (30 atoms, 36 k-points, spin-polarised): 88 s to 1.9 min each on 4 vCPUs (Intel Xeon).", "PBEsol+U single point (30 atoms, 108 k-points, spin-polarised): 57 s on 16 vCPUs (Intel Xeon).", "PBEsol+U search for the lowest filling of the orbitals (30 atoms, 12 k-points, spin-polarised, light settings): 6.6 min on 4 vCPUs (Intel Xeon).", "PBEsol+U single point with band energies, 6 runs (30 atoms, spin-polarised): from 46 s (120 k-points, bands at 30 k-points) to 99 s (108 k-points, bands at 76 k-points) on 16 vCPUs (AMD EPYC), summing to 6.8 min.", "PBEsol+U DFPT permittivity and Born charges with their ground state (30 atoms, 72 k-points, further k-points of its own for the field's response, spin-polarised): 2.5 min on 16 vCPUs (AMD EPYC).", "PBEsol+U relaxation, 3 runs (30 atoms, spin-polarised): from 21 s (45 k-points, 2 steps) to 94 s (36 k-points, 13 steps) on 16 vCPUs, summing to 2.8 min.", "PBEsol+U DFPT Γ-point phonons, permittivity and Born charges with their ground state (30 atoms, 72 k-points, further k-points of its own for the field's response, spin-polarised): 13 min on 16 vCPUs (AMD EPYC).", "PBEsol+U DFPT Γ-point phonons with their ground state (30 atoms, 270 k-points, spin-polarised): 31 min on 16 vCPUs (AMD EPYC).", "PBEsol+U single point with Berry-phase polarisation, 9 runs (30 atoms, 6×6×6 k-mesh, spin-polarised): 53 s to 3.6 min each on 16 vCPUs, summing to 17 min.", "Together these used 163 vCPU-hours."]}}